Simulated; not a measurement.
{"formula": "Mo2Ru6B", "space_group": "Fm-3m", "property": "optical response and colour of a metal", "method": {"name": "r²SCAN", "program": "dft", "known_error": "In our tests on 21 metals, its reflectance near 633 nm missed the measured one by 4 percentage points in the median, but by 19 to 28 in copper, TiN and AuAl₂, and in an earlier test by 38 in VN."}, "notes": ["The spectrum is that of independent particles, without local fields or spin–orbit coupling. The free electrons' damping isn't calculated, but taken as 0.1 eV. The transitions between bands are smeared by 0.1 eV, and their lifetimes, which would smooth peaks and dips, are left out.", "A reflectance is a flat surface's at normal incidence, and the colour is that of its mirror reflection in daylight. They and ε are means over polarisations. The film is free-standing and has that mean ε, and the sunlight is AM1.5G. The sphere is far smaller than the wavelength, and a value for a range is a mean over photon energy.", "The lowest plasmon is taken as the first energy at which ε₁ rises through zero with an ε₂ under 2, or under 5 if that zero is sharp. The strongest peak of energy loss can lie far higher. Over 8 eV ε₁ often grazes zero, so the plasmon can be many eV wide, and another zero could have counted. Its energy hasn't been tested against measurement."], "structure": {"cell": {"a": 7.822}, "sites": [["Mo", "8c", 0.25, 0.25, 0.25], ["Ru", "24e", 0.26, 0, 0], ["B", "4a", 0, 0, 0]], "relaxed_in": "r²SCAN", "starting_structure": "a calculated one from the Alexandria database"}, "values": {"unscreened_plasma_energy_of_free_electrons_eV": 5.54, "lowest_plasmon_eV": 11.43, "interband_onset_eV": null, "reflectance_percent": {"450 nm": 65, "550 nm": 67, "633 nm": 71, "650 nm": 71}, "permittivity_at_633_nm": {"ε1": -13, "ε2": 46}, "interband_ε2": {"0.5 eV": 74, "0.75 eV": 56, "1 eV": 58, "1.25 eV": 77, "1.5 eV": 72, "2 eV": 43, "3 eV": 29, "5 eV": 8.8}, "plasmonic_quality_−ε1/ε2_at_633_nm": 0.29, "colour_CIELAB": {"L*": 86, "a*": 2, "b*": 2, "C*": 3}, "sunlight_absorbed_by_an_opaque_piece_percent": 30, "daylight_through_a_10_nm_film_percent": 9, "absorption_of_a_small_sphere_in_water_um2_per_um3": {"400 to 700 nm": 7.4, "700 to 1350 nm": 2.0}, "mean_interband_ε2_from_800_to_2500_nm": 66}, "ground_state": {"method": "r²SCAN", "program": "dft", "energy_above_hull_meV_per_atom": 59, "magnetic_order": "none"}, "notes_on_the_results": {"notes": ["The mean ε₁ first rises through zero at 0.81 eV, but with an ε₂ of 54 that is too damped to count as a plasmon. The lowest zero that is sharp, or has little loss, is the plasmon at 11.43 eV.", "Up to 8 eV, the mean ε₂ of the transitions between bands has a local peak of 79 at 1.4 eV. It is already over 1 at 0.3 eV, the lowest energy that is looked at, so no onset is given. A clear window, in which it stays under 1 just above the plasmon, is looked for only where the plasmon lies under 5 eV.", "The absorption of a small sphere of it in water has no strong, clear peak between 0.5 and 5 eV, but rises to 40 μm² per μm³ by 5 eV. The sphere's plasmon needs ε₁ near −3.5 and a small ε₂."]}, "run_times": {"this_property": ["r²SCAN single point with independent-particle optics (9 atoms, 8×8×8 k-mesh, 144 bands, k·p interpolation between the k-points): 73 s on 4 vCPUs (Intel Xeon)."]}}